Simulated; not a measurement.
{"formula": "SrSO4", "space_group": "Pnma", "property": "point defect", "of": {"defect": "F on O's site", "site": ["O", "4c", 0.1952, 0.25, 0.542]}, "method": {"name": "HSE06 supercell at one k-point, with the atoms held where r²SCAN left them after a search in PBEsol, and corrected for its size", "program": "VASP 6.6.1, with our DFT code for the band gap and the permittivities, and pydefect 0.10.1 for the correction", "known_error": "Twenty donors' levels were 0.13 eV from measured ones on average, but the eight deeper than 0.1 eV were 0.3 off and the worst 1.2; it binds localised holes less deeply than our study in r²SCAN, by up to 2 eV in the widest gaps."}, "notes": ["Only the nearest neighbours are listed, so longer bonds may be left out.", "The remaining notes are on the crystal's structure and ground state.", "The gap in r²SCAN is typically 20 to 30% too narrow, by our tests."], "caution": "Some of these results are doubtful; see the notes after them.", "structure": {"cell": {"a": 8.361, "b": 5.353, "c": 6.883}, "sites": [["Sr", "4c", 0.1838, 0.25, 0.1572], ["S", "4c", 0.0629, 0.25, 0.6842], ["O", "4c", 0.1952, 0.25, 0.542], ["O", "4c", 0.4057, 0.25, 0.9095], ["O", "8d", 0.0781, 0.0249, 0.8104]], "relaxed_in": "r²SCAN", "starting_structure": "a measured one from the Crystallography Open Database"}, "values": {"host_band_gap_eV": 8.09, "stable_charges": [1, -1], "transition_levels": [{"charges": "+1/-1", "above_valence_band_eV": 3.56, "below_conduction_band_eV": 4.53}]}, "ground_state": {"method": "r²SCAN", "program": "our DFT code", "energy_above_hull_meV_per_atom": 0, "magnetic_order": "none"}, "notes_on_the_results": {"notes": ["Charges from +1 to −1 were calculated, in a supercell of 96 atoms whose images lie 10.8 Å apart. There, at one mean-value k-point, away from Γ, VASP relaxed 13 defect structures with PBEsol, and then, with r²SCAN, the best at each charge that the defect held. A relaxation stops, often at its first step in the second functional, once it is predicted to gain under 4 meV more in the first or 8 meV in the second, and that gain is counted. One that runs out of steps may have up to 50 meV left. The size correction (after Kumagai and Oba) uses a static permittivity of 8 to 38 by axis. Of three sites it is on the one that is lowest at a charge of +1, by 0.06 and 0.08 eV in PBEsol. Its other charges were started only there, and on another site its levels may differ.", "VASP then ran HSE06 on three of the defect's structures and on the perfect cell, with the atoms held. Those are the states that were stable in r²SCAN or might become so, and the hybrid hasn't tested any other charge. The valence-band top is the perfect cell's highest level, moved by r²SCAN's step from its k-point to the true top, and the gap of 8.1 eV is HSE06's by our DFT code.", "As the Fermi level rises through the gap, the defect's charge goes from +1 to −1. (+1/−1) lies 3.56 eV above the valence-band top and 4.53 eV below the conduction-band bottom. It takes more than one electron at once (negative U), and there the charge 0 lies 0.68 eV higher.", "Counting from the valence-band top, the study from r²SCAN's energies, in the same gap, has (+1/0) unsettled at 3.27 eV; (0/−1) at 3.60 eV. That study's energy at a charge of 0 isn't plain r²SCAN's, whose self-interaction tends to spread a carrier. The trapped hole's energy is taken from its orbital, as calculated in the same structure without that carrier.", "At a charge of +1, it has 1 S at 1.61 Å, where O had 1 S at 1.48 Å. At a charge of −1, it has 3 Sr at 2.51 to 2.62 Å, 7 O at 2.52 to 2.98 Å and 2 S at 2.56 to 2.93 Å, where O had 1 S at 1.48 Å, 2 O at 2.41 Å and 1 Sr at 2.65 Å, and lies 1.0 Å off the site, and one O atom has moved 0.8 Å away from the defect's site.", "With self-interaction taken out, the study in r²SCAN traps a hole 3.60 eV from the valence-band top, at a charge of 0. Methods can differ by half an eV or more on such a carrier, even on one structure.", "HSE06 often makes so wide a gap too narrow, by a few tenths of an eV or, in the widest, by over 2 eV, so levels may lie further from one edge or both than is given, and one just inside the true gap may be missed.", "Another form of this crystal is 2 meV per atom lower, so this one may be unstable to a distortion that this supercell can't hold."]}, "run_times": {"this_property": ["Our DFT code, r²SCAN single point (24 atoms, 36 k-points): 10 s on 4 vCPUs (AMD EPYC).", "Our DFT code, HSE06 single point with band energies (24 atoms, 24 k-points, bands at 3 k-points): 70 s on 16 vCPUs (AMD EPYC).", "Our DFT code, r²SCAN single point with band energies (24 atoms, 90 k-points, bands at 4 k-points): 19 s on 4 vCPUs (AMD EPYC).", "Our DFT code, r²SCAN DFPT Γ-point phonons, permittivity and Born charges with their ground state (24 atoms, 36 k-points, further k-points of its own for the field's response): 47 s on 16 vCPUs (AMD EPYC).", "pydefect, finite-size charge corrections, 18 runs: 2 to 3 s each on 4 vCPUs (AMD EPYC), summing to 47 s.", "Its runs, timed or not, include those on the perfect crystal, and the semilocal search for the defect's structures."]}}